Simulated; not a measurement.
{"formula": "TiTaNi14", "space_group": "P4/mmm", "property": "Bader charges", "method": {"name": "r²SCAN, with Bader's analysis of the density", "program": "our DFT code", "known_error": "In our tests on over 100 crystals, our DFT code's and VASP's mean charges of an element differed by 0.01 e in the median, and by about 0.3 e at most, in perchlorates, where our DFT code's match a calculation with all the electrons."}, "notes": ["Sites are numbered by element in the order of the structure's list, and are given only where an element's atoms differ by 0.05 e or more.", "A Bader charge is not an oxidation state: in a salt it's usually smaller, and in an alloy it also counts how the atoms share the space.", "Our own script averages the atoms' charges, and gives any maximum of the density on a bond between two like atoms of a non-metal or metalloid to those atoms.", "Electrons between the atoms, as in an electride, count as an atom's unless the density has a maximum there.", "The values leave out spin–orbit coupling.", "The remaining notes are on the crystal's structure and ground state.", "r²SCAN can give a metal moments that are too large, or that the real one lacks, and can choose the wrong order."], "caution": "The crystal's structure or ground state is in some doubt; see the notes after the results.", "values": {"mean_charges_e": {"Ti": 1.47, "Ta": 1.33, "Ni": -0.2}, "charges_of_unlike_sites_e": {"Ni1": 0.03, "Ni2": 0.07, "Ni3": -0.03, "Ni4": -0.45, "Ni5": -0.24}, "mean_basin_volumes_Å3": {"Ti": 8.8, "Ta": 12.2, "Ni": 11.3}}, "structure": {"cell": {"a": 5.029, "c": 7.057}, "sites": [["Ti", "1a", 0, 0, 0], ["Ta", "1c", 0.5, 0.5, 0], ["Ni", "1b", 0, 0, 0.5], ["Ni", "1d", 0.5, 0.5, 0.5], ["Ni", "2e", 0, 0.5, 0.5], ["Ni", "2f", 0, 0.5, 0], ["Ni", "8r", 0.2485, 0.2485, 0.2576]], "relaxed_in": "r²SCAN", "starting_structure": "a calculated one from the Alexandria database"}, "ground_state": {"method": "r²SCAN", "program": "our DFT code", "energy_above_hull_meV_per_atom": 33, "magnetic_order": "ferromagnetic"}, "notes_on_the_results": {"notes": ["The remaining notes are on the crystal's structure and ground state.", "In its magnetic order, a distortion shifts atoms by up to 0.01 Å, which is averaged out in the structure that is given."]}, "run_times": {"this_property": ["Our DFT code, r²SCAN single point with Bader charges (16 atoms, 1,176 k-points, spin-polarised): 6.7 min on 16 vCPUs (Intel Xeon)."]}}